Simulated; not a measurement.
{"formula": "C18H22N4O4", "space_group": "P-1", "property": "orbital make-up of the electronic states", "method": {"name": "r²SCAN+rVV10, with Löwdin's projections of the states", "program": "our DFT code", "known_error": "In our tests on 61 crystals, our DFT code and VASP agreed within 0.05 eV on a centre and 1 point on a share nine times in ten, but another choice of orbitals often changes a share by 10 to 60% of itself, and typically moves a centre by 0.1 eV, or by 0.3 for an early metal's d and 0.7 for a metal's p."}, "notes": ["Our DFT code projects the states on free atoms' orbitals, made orthogonal by Löwdin's method, and our own script averages over energy, so counts and shares are approximate.", "A shell's centre is the mean energy of the middle 80% of its filled states, over all its element's atoms, and its marks are the means around their 10% and 90% points. Its count includes its share of the bonds, so a formally empty shell has one too.", "What a shell has below the lowest energy that is counted, as in the 2s bands of N, O and F, is left out, so its count can be short.", "Energies are from the valence-band top, and states are counted down to −12 eV. A shell may have gaps between its marks, so its centre is a mean and needn't be a level. Weight in a distant band can pull a mark far out, and the centre too.", "The shares of the highest filled and the lowest empty state are means over any states that are degenerate with them. Those within 0.3 eV can differ, since a flatter band nearby can outweigh that state.", "The rest of the states lies in shells that aren't named, such as most elements' outer s, or in no orbital, as between the atoms."], "caution": "The crystal's structure or ground state is in some doubt; see the notes after the results.", "structure": {"cell": {"a": 5.77, "b": 8.569, "c": 8.839, "alpha": 75.34, "beta": 87.23, "gamma": 78.41}, "sites": [["C", "2i", 0.0157, 0.4474, 0.4412], ["C", "2i", 0.0771, 0.2004, 0.9547], ["C", "2i", 0.1062, 0.6922, -0.0025], ["C", "2i", 0.1484, 0.8272, 0.2425], ["C", "2i", 0.2576, 0.3341, 0.4519], ["C", "2i", 0.2872, 0.2365, 0.329], ["C", "2i", 0.3202, 0.652, 0.0786], ["C", "2i", 0.3435, 0.7226, 0.2011], ["C", "2i", 0.4715, 0.8686, 0.6769], ["H", "2i", 0.0106, 0.4724, 0.6775], ["H", "2i", 0.0885, 0.6426, 0.8987], ["H", "2i", 0.1226, 0.6265, 0.5422], ["H", "2i", 0.1569, 0.882, 0.3397], ["H", "2i", 0.1567, 0.1567, 0.3458], ["H", "2i", 0.2464, 0.1624, 0.015], ["H", "2i", 0.2529, 0.3192, 0.2121], ["H", "2i", 0.2809, 0.2484, 0.5676], ["H", "2i", 0.2905, 1.0149, 0.7968], ["H", "2i", 0.3976, 0.4061, 0.4391], ["H", "2i", 0.5096, 0.6943, 0.2634], ["O", "2i", 0.307, 0.8816, 0.59], ["O", "2i", 0.4569, 0.9446, 0.7914], ["N", "2i", 0.0573, 0.1355, 0.8339], ["N", "2i", 0.4779, 0.4548, 0.959]], "relaxed_in": "r²SCAN+rVV10", "starting_structure": "a measured one from the Crystallography Open Database"}, "values": {"filled_shells": {"C 2p": {"electrons_per_atom": 2.8, "centre_eV": -4.46, "lower_mark_eV": -8.8, "upper_mark_eV": -1.2}, "H 1s": {"electrons_per_atom": 0.7, "centre_eV": -4.88, "lower_mark_eV": -9.4, "upper_mark_eV": -1.7}, "O 2p": {"electrons_per_atom": 4.7, "centre_eV": -3.1, "lower_mark_eV": -7.4, "upper_mark_eV": -0.1}, "N 2p": {"electrons_per_atom": 3.4, "centre_eV": -4.03, "lower_mark_eV": -9.1, "upper_mark_eV": -0.4}}, "shares_within_0.3_eV_of_the_valence_band_top_percent": {"O 2p": 54, "N 2p": 23, "C 2p": 13, "H 1s": 2, "the rest": 8}, "shares_within_0.3_eV_of_the_conduction_band_bottom_percent": {"N 2p": 64, "C 2p": 33, "the rest": 2}, "shares_of_the_highest_filled_state_percent": {"N 2p": 50, "O 2p": 21, "C 2p": 14, "H 1s": 1, "the rest": 14}, "shares_of_the_lowest_empty_state_percent": {"N 2p": 63, "C 2p": 34, "the rest": 3}}, "ground_state": {"method": "r²SCAN+rVV10", "program": "our DFT code", "energy_above_hull_meV_per_atom": 196, "magnetic_order": "none"}, "notes_on_the_results": {"notes": ["The remaining notes are on the crystal's structure and ground state.", "In our tests on crystals of molecules, so narrow a gap in r²SCAN+rVV10 was typically 25 to 40% narrower than HSE06's, which may itself be too narrow."]}, "run_times": {"this_property": ["Our DFT code, r²SCAN+rVV10 single point with density of states (48 atoms, 45 k-points, 490-point k-mesh for the density of states): 68 s on 16 vCPUs (AMD EPYC)."]}}